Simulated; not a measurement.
{"formula": "Ca4Sb2O", "space_group": "I4/mmm", "property": "band gap under pressure", "method": {"name": "r²SCAN+rVV10, from cells of slightly less and more volume with the shape and atoms relaxed, at 0 K", "program": "dft", "known_error": "In our tests of r²SCAN on nine mostly stiff crystals without moments, the gap's dE/d ln V was on average 1.0 eV from the measured one and its dE/dP 7 meV per GPa, though a soft crystal's error per GPa can be many times that."}, "notes": ["The slopes leave out spin–orbit coupling, which can change them.", "The remaining notes are on the crystal's structure and ground state.", "The gap in r²SCAN+rVV10 is typically 20 to 30% too narrow, by our tests.", "With spin–orbit coupling a gap in r²SCAN+rVV10 is usually too narrow, so it needn't be nearer the real one than the gap without."], "values": {"gap_slope_with_pressure_meV_per_GPa": -33.2, "gap_slope_with_log_volume_eV": 1.83, "least_direct_gap_slope_with_log_volume_eV": 1.4, "hydrostatic_bulk_modulus_GPa": 55.2}, "structure": {"cell": {"a": 4.669, "c": 16.207}, "sites": [["Ca", "4c", 0, 0.5, 0], ["Ca", "4e", 0, 0, 0.1651], ["Sb", "4e", 0, 0, 0.3607], ["O", "2a", 0, 0, 0]], "relaxed_in": "r²SCAN+rVV10", "starting_structure": "a measured one from the Crystallography Open Database"}, "ground_state": {"method": "r²SCAN+rVV10", "program": "dft", "energy_above_hull_meV_per_atom": 0, "band_gap_eV": 1.23, "band_gap_with_spin_orbit_eV": 1.05, "magnetic_order": "none"}, "notes_on_the_results": {"notes": ["With 2% less and more volume (steps of 0.02 in ln V), and the shape and atoms relaxed, the pressure changes by +1.15 and −1.06 GPa, which is a bulk modulus of 55.2 GPa. Each 1% of volume changes a by 0.31% and c by 0.37%.", "The r²SCAN+rVV10 gap changes by −38 meV when squeezed and by +36 meV when stretched, so dE/d ln V is 1.83 eV and dE/dP is −33.2 meV per GPa.", "The least direct gap changes by −29 meV when squeezed and by +27 meV when stretched, so its dE/d ln V is 1.40 eV and its dE/dP is −25.3 meV per GPa."]}, "run_times": {"this_property": ["r²SCAN+rVV10 relaxation in a fixed cell, 5 runs (7 atoms, 243 k-points): from 6 s (1 step) to 17 s (4 steps) on 16 vCPUs (AMD EPYC), summing to 62 s.", "r²SCAN+rVV10 single point with band energies, 3 runs (7 atoms, 75 k-points, bands at 31 k-points): 7 to 13 s each on 4 vCPUs, summing to 33 s.", "Together these used 19 vCPU-minutes."]}}